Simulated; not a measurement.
{"title": "Diffusion of Au through OsAl, by Al vacancies", "series": ["Au in intermetallic compounds, on a host atom's site", "Guests in OsAl, on the Al site"], "method": "Plane-wave PAW DFT in our DFT code, in a neutral periodic cell of the ideal crystal, of fixed size, at 0 K, with no zero-point energy or spin–orbit coupling. The learned potentials PET-MAD-S 1.6 and PET-OMat-S 1.0 proposed starting structures, and give none of the values. r²SCAN relaxed them with quicker settings: a 2×2×2 k-mesh, a smearing of 0.2 eV, coarser grids, larger cores for a host's late metals, and plane waves that fade out around 390 eV. r²SCAN's energies are single points at those structures, on a 5×5×5 mesh (interpolated from a coarser one) with that cutoff at 570 eV and a search for lower electronic and magnetic states, and are extrapolated from a smearing of 0.1 eV to none. PBEsol, RPBE and optB86b-vdW gave single points on the coarse mesh, with spin only where r²SCAN has moments and with those structures stretched to each one's own lattice, and take r²SCAN's correction for the mesh.", "search": "As the barrier was high, each potential led a search of its own. In the one that is kept, the potential found 14 forms and tried 79 paths between them. Over both, r²SCAN made 46 relaxations, screened the saddles that could matter by single points, and made 28 climbing-image elastic bands, from bent starts. No saddle's vibrations were calculated. The search allows one vacancy, within 5.4 Å of the guest, and at most one host atom on a wrong site, so it leaves out clusters of vacancies. This is diffusion through the perfect lattice, while in a real film grain boundaries are often much faster.", "definitions": "The migration barrier is the highest saddle of the lowest path found on which the guest can travel without end, over the defect's lowest form. The pair has to travel as a whole, so the vacancy must also get round the guest, or leave it and come back. A binding energy is positive where the two attract. The activation energies are the highest saddle over the lone guest on its site, with and without the cost of making the vacancy, and hold at low temperature while few guests are paired. But where a vacancy costs less than the binding energy, most guests on these sites are paired in equilibrium, so the one with equilibrium vacancies counts from the pair, and equals the migration barrier. Clusters aren't allowed for. A guest that prefers another sort of site has to pay that difference too. A removed host atom goes to a reservoir at either of two limits. Each is where the host meets that pure element (hexagonal close-packed Os; face-centred cubic Al) or, if that comes first, where the other element's vacancies cost nothing. Each method has its own limits, which are named as in r²SCAN. These are outer bounds, which ignore antisites, the host's other compounds and any that the guest would form. A relaxation volume is by how much the defect would swell a free crystal, and directions are on the conventional cell's three axes.", "known_errors": "Against measurements, the main method's activation energies with equilibrium vacancies, taken at a pure element's chemical potential or midway between the two and not at these records' narrower limits, were 51% off on average (2.25 eV, and at worst 101% too high, for Mo in MoSi₂) for 10 cases in TiC, ZrC, NbC, NiAl, MoSi₂, TiSi₂, CoSi₂ and TiN, and 9 were too high. That misses our mark for the values. The other functionals erred alike. The cell's size and the search's limits explain a part. The rest, which wasn't tested, is probably that real samples are off stoichiometry, and diffuse by clusters of defects or along boundaries. So diffusion in a real film may be many decades faster. The barrier wasn't checked apart from the other terms. In tests, a final mesh 1.6 times as dense moved 9 barriers by 0.01 eV on average (0.4% of their size, and 0.03 eV at most), and 21 vacancies' formation energies by 0.03 eV on average (1.4% of their size, and 0.13 eV at most). Cells of twice the size moved 14 barriers by 0.09 eV on average (3.0% of their size, and 0.39 eV at most), and 12 vacancies' formation energies by 0.07 eV on average (2.3% of their size, and 0.29 eV at most). VASP in our DFT code's place moved 7 barriers by 0.01 eV on average (0.3% of their size, and 0.02 eV at most), and 4 vacancies' formation energies by 0.01 eV on average (0.3% of their size, and 0.02 eV at most). The search can miss a lower path or form. Of 53 routes that a test searched again, twice as hard and with other potentials, 4 ended with a saddle or a resting form over 0.1 eV lower, and 2 with one that much higher, by up to 23% of the barrier. Binding energies are less sure in proportion. The denser mesh moved 7 of them by 0.03 eV on average (9% of their size, and 0.06 eV at most), and the larger cells moved 10 by 0.04 eV (10%, and 0.14 eV at most).", "doubts": ["Some of these results are doubtful; see the notes after them."], "host": {"name": "OsAl", "structure": "CsCl type", "space_group": "Pm-3m (221)", "r²SCAN lattice constants, Å": [2.998, 2.998, 2.998], "r²SCAN bulk modulus, GPa": 253, "supercell": "108 sites, at least 12.72 Å from their images", "formation energy, eV per atom": {"r²SCAN": -0.44, "PBEsol": -0.35, "RPBE": -0.36, "optB86b-vdW": -0.37}, "r²SCAN mean Bader charges, e": {"Os": -2.29, "Al": 2.29}, "r²SCAN chemical potentials, in eV from the pure elements'": {"Os-rich": {"Os": 0.0, "Al": -0.89}, "Al-rich": {"Os": -0.89, "Al": 0.0}}}, "values": {"migration barrier, eV": {"r²SCAN": 4.24, "PBEsol": 4.33, "RPBE": 3.87, "optB86b-vdW": 4.04}, "vacancy's formation energy, eV": {"against pure Al": {"r²SCAN": 3.09, "PBEsol": 3.01, "RPBE": 2.78, "optB86b-vdW": 2.98}, "Os-rich": {"r²SCAN": 2.2, "PBEsol": 2.31, "RPBE": 2.06, "optB86b-vdW": 2.25}, "Al-rich": {"r²SCAN": 3.09, "PBEsol": 3.01, "RPBE": 2.78, "optB86b-vdW": 2.98}}, "activation energy with equilibrium vacancies, eV": {"Os-rich": {"r²SCAN": 5.81, "PBEsol": 6.04, "RPBE": 5.28, "optB86b-vdW": 5.67}, "Al-rich": {"r²SCAN": 6.69, "PBEsol": 6.75, "RPBE": 6.01, "optB86b-vdW": 6.41}}, "the lone vacancy": "It rebuilds itself, which gains 1.41 eV in r²SCAN with the quicker settings. Empty or shared site: Os. An atom of Os stands on a site of Al.", "binding energy of the lowest pair, eV": {"r²SCAN": 0.63, "PBEsol": 0.6, "RPBE": 0.64, "optB86b-vdW": 0.62}, "activation energy at a fixed concentration of vacancies, eV": {"r²SCAN": 3.61, "PBEsol": 3.74, "RPBE": 3.23, "optB86b-vdW": 3.42}, "the path's highest hop that moves the guest": {"in which": "the guest moves 2.22 Å", "its top over the lowest pair, eV": {"r²SCAN": 1.1, "PBEsol": 1.12, "RPBE": 0.96, "optB86b-vdW": 0.99}}, "directions": "That barrier is for travel in all three dimensions.", "agreement": "r²SCAN, PBEsol, RPBE and optB86b-vdW put the migration barrier from 3.87 to 4.33 eV, a spread of 11% of r²SCAN's value."}, "rates": {"about": "Each is log₁₀ of a rate in s⁻¹, as ν exp(−E/kT) with that functional's energy. ν is 3.7 THz, the frequency in a sine-shaped well of the limiting hop's r²SCAN height, length and mass. That leaves out the entropy and the number of equivalent hops, which can add two or more decades, and an error of 0.1 eV is 0.75 decades at 400 °C.", "one pair's passages over the highest saddle": {"100 °C": {"r²SCAN": -44.7, "PBEsol": -46.0, "RPBE": -39.7, "optB86b-vdW": -42.0}, "400 °C": {"r²SCAN": -19.2, "PBEsol": -19.9, "RPBE": -16.4, "optB86b-vdW": -17.7}, "800 °C": {"r²SCAN": -7.3, "PBEsol": -7.8, "RPBE": -5.6, "optB86b-vdW": -6.4}}}, "the lowest form, in r²SCAN": {"form": "The guest is on a site of Al, 0.29 Å from its centre. Empty or shared site: Os (2.3 Å from the guest). An atom of Os (4.6 Å from the guest) stands on a site of Al.", "guest's nearest atoms' distances, Å": {"Os": [2.62, 2.62, 2.62, 2.7, 2.7, 2.7, 2.8], "Al": [2.81, 2.82, 2.82, 3.2, 3.21, 3.21]}, "guest's Bader charge, e": -0.63, "guest's Bader volume, Å³": 18.3, "guest's moment, μB": 0.0, "relaxation volume, Å³": 2.6, "atoms around the guest (x y z from it, Å)": "Os 1.36 -1.36 -1.78; Os 1.36 1.78 1.36; Os -1.78 -1.36 1.36; Os -1.67 1.67 1.32; Os 1.33 1.67 -1.66; Os -1.67 -1.33 -1.66; Os -1.62 1.62 -1.61; Al -0.18 0.18 2.80; Al 2.81 0.17 -0.17; Al -0.17 -2.81 -0.17; Al -0.18 0.18 -3.19; Al -0.17 3.20 -0.17; Al -3.20 0.17 -0.17"}, "the highest saddle, in r²SCAN": {"on a hop in which": "an atom of Os moves 2.8 Å", "guest's nearest atoms' distances, Å": {"Al": [2.63, 2.63, 2.7, 2.7, 2.7, 2.7], "Os": [2.71, 2.96, 2.96, 2.96, 2.96, 3.07, 3.08]}, "guest's Bader charge, e": -1.27, "guest's Bader volume, Å³": 20.9, "guest's moment, μB": 0.0, "relaxation volume, Å³": 8.8, "atoms around the guest (x y z from it, Å)": "Al -1.48 1.59 1.48; Al -1.48 -1.59 1.48; Al 1.54 -1.57 1.56; Al 1.54 1.57 1.56; Al -1.56 1.57 -1.54; Al -1.56 -1.57 -1.54; Os 1.92 0.00 -1.91; Os -2.96 0.00 -0.03; Os 0.11 -2.96 -0.11; Os 0.11 2.96 -0.11; Os 0.04 0.00 2.96; Os -0.16 0.00 -3.07; Os 3.07 0.00 0.17"}, "path": {"about": "Energies here are r²SCAN's with the quicker settings, over form A, which is the lowest with the final ones. These hops can be repeated without end, and each round advances the guest by 1.73 Å along [1 -1 -1] on average.", "forms": {"A": {"energy, eV": 0.0, "form": "The guest is on a site of Al, 0.29 Å from its centre. Empty or shared site: Os (2.3 Å from the guest). An atom of Os (4.6 Å from the guest) stands on a site of Al."}, "B": {"energy, eV": 0.32, "form": "The guest is on a site of Os, 0.11 Å from its centre. Empty or shared site: Al (2.5 Å from the guest). An atom of Os (2.9 Å from the guest) stands on a site of Al."}, "C": {"energy, eV": 0.36, "form": "The guest is on a site of Os, 0.11 Å from its centre. Empty or shared site: Al (2.5 Å from the guest). An atom of Os (2.8 Å from the guest) stands on a site of Al."}, "D": {"energy, eV": 0.12, "form": "The guest is on a site of Al, 0.26 Å from its centre. Empty or shared site: Os (2.3 Å from the guest). An atom of Os (3.8 Å from the guest) stands on a site of Al."}, "E": {"energy, eV": 1.93, "form": "The guest is on a site of Al, 0.06 Å from its centre. Empty site: Al (4.2 Å from the guest)."}, "F": {"energy, eV": 0.08, "form": "The guest is on a site of Os, 0.07 Å from its centre. Empty or shared site: Al (2.5 Å from the guest). An atom of Os (2.8 Å from the guest) stands on a site of Al."}}, "hops": [{"from": "A", "to": "B", "in which": "the guest moves 2.2 Å", "top, eV": 1.07}, {"from": "B", "to": "C", "in which": "an atom of Al moves 3.1 Å", "top, eV": 3.39}, {"from": "C", "to": "D", "in which": "the guest moves 2.22 Å", "top, eV": 1.07}, {"from": "D", "to": "E", "in which": "an atom of Os moves 2.17 Å", "top, eV": 2.34}, {"from": "E", "to": "D", "in which": "an atom of Os moves 2.17 Å", "top, eV": 2.34}, {"from": "D", "to": "C", "in which": "the guest moves 2.22 Å", "top, eV": 1.07}, {"from": "C", "to": "F", "in which": "an atom of Al moves 3.09 Å", "top, eV": 3.15}, {"from": "F", "to": "F", "in which": "an atom of Os moves 2.8 Å", "top, eV": 4.25}, {"from": "F", "to": "C", "in which": "an atom of Al moves 3.09 Å", "top, eV": 3.15}, {"from": "C", "to": "B", "in which": "an atom of Al moves 3.1 Å", "top, eV": 3.39}, {"from": "B", "to": "A", "in which": "the guest moves 2.2 Å", "top, eV": 1.07}]}, "notes_on_the_results": {"doubts": ["With the quicker settings r²SCAN also found a structure 0.98 eV under the lowest pair, in which two or more host atoms are on wrong sites. It isn't counted.", "A host atom's hop limits the path, and atoms can take wrong sites well under its top. Cycles with two host atoms on wrong sites weren't tried, so the barrier is an upper bound."]}, "run_times": ["r²SCAN relaxation of the perfect supercell, in our DFT code (108 atoms): 31 s on 16 vCPUs (AMD EPYC).", "r²SCAN single points at the full cutoff, on the fine mesh with a search for lower electronic states, and on the coarse mesh, in our DFT code, 7 runs (107 to 108 atoms): 37 to 58 s each on one H100.", "single points in PBEsol, RPBE, optB86b-vdW, in our DFT code, 4 runs (107 to 108 atoms): 11 to 35 s each on one H100.", "relaxations of a reference crystal or molecule in each functional, in our DFT code, 8 runs (1 to 2 atoms): 6 to 31 s each on 8 vCPUs (AMD EPYC, Intel Xeon).", "a search for forms and paths with the learned potential PET-MAD-S 1.6, which only proposes structures (107 atoms): 1,113 s on 8 vCPUs (AMD EPYC).", "a stretch of the search for the lowest path, which is many r²SCAN relaxations and elastic bands, in our DFT code, 2 runs (107 atoms): 166 to 340 s each on one H100.", "a search for forms and paths with the learned potential PET-OMat-S 1.0, which only proposes structures (107 atoms): 461 s on 8 vCPUs (AMD EPYC).", "a search for single sites' forms with the learned potential PET-MAD-S 1.6, which only proposes structures, 2 runs (107 to 108 atoms): 127 to 162 s each on 4 vCPUs (Intel Xeon).", "r²SCAN relaxations of one site, in our DFT code, 2 runs (107 to 108 atoms): 39 to 82 s each on 8 vCPUs (AMD EPYC, AMD EPYC 9755)."]}